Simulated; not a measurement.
{"formula": "Ce2Co4GeP3", "space_group": "P-4m2", "property": "electric field gradients and quadrupole couplings", "method": {"name": "r²SCAN", "program": "dft", "known_error": "In our tests on 74 crystals, none a known magnet or with a U, 83 quadrupole couplings lay typically 10% from the measured ones, but small ones can be far off, and in four salts with nearly degenerate d orbitals Fe's Mössbauer splittings were mostly 1.6 to 3 times too large."}, "notes": ["The gradients are for atoms at rest. Vzz is the tensor's principal value of largest size. A coupling is the size of eQVzz/h, for the isotope's tabulated quadrupole moment Q (Stone, IAEA, INDC(NDS)-0833, 2021). A site's number counts its element's sites in the structure's order.", "Spin–orbit coupling is left out, which can move the gradients at and beside Ce. In our tests it moved some heavy elements' by next to nothing, and Bi's in Bi₂Se₃ by over half.", "The gradients are those of the magnetic state, whose order, uneven filling of the orbitals or slight distortion can give a site a gradient or an asymmetry that the structure's symmetry forbids. Where it makes a site's atoms differ, the largest is given. An NQR line leaves out the hyperfine field of that order, which would split it.", "The remaining notes are on the crystal's structure and ground state.", "r²SCAN leaves the 4f electron of trivalent Ce at the Fermi level, which can make an insulator a metal. A partly filled 4f shell has several states in r²SCAN, and a calculation can end in one that is up to 0.1 eV per atom above the lowest. r²SCAN puts the magnetic metals Cr, Fe and Co too low in energy beside many of their compounds, so one that has been made can seem unstable, most of all where that element is among its competing phases.", "r²SCAN can give a metal moments that are too large, or that the real one lacks, and can choose the wrong order."], "caution": "Some of these results are doubtful; see the notes after them.", "values": {"sites": {"Ce": {"Vzz_1e21_V_per_m2": null}, "Co1": {"Vzz_1e21_V_per_m2": -4.46, "asymmetry": 0.0, "Vzz_axis": "along c", "isotope": "59Co", "quadrupole_coupling_size_MHz": 45.3, "highest_NQR_line_MHz": 9.71}, "Co2": {"Vzz_1e21_V_per_m2": -4.36, "asymmetry": 0.0, "Vzz_axis": "along c", "isotope": "59Co", "quadrupole_coupling_size_MHz": 44.3, "highest_NQR_line_MHz": 9.49}, "Co3": {"Vzz_1e21_V_per_m2": -2.48, "asymmetry": 0.54, "Vzz_axis": "along c (towards a neighbouring P)", "isotope": "59Co", "quadrupole_coupling_size_MHz": 25.2, "highest_NQR_line_MHz": 5.24}, "Ge": {"Vzz_1e21_V_per_m2": -11.3, "asymmetry": 0.0, "isotope": "73Ge", "quadrupole_coupling_size_MHz": 53.5, "highest_NQR_line_MHz": 8.92}, "P1": {"Vzz_1e21_V_per_m2": -4.19, "asymmetry": 0.0}, "P2": {"Vzz_1e21_V_per_m2": -0.29, "asymmetry": 0.82}}}, "structure": {"cell": {"a": 3.989, "c": 9.147}, "sites": [["Ce", "2g", 0, 0.5, 0.2442], ["Co", "1a", 0, 0, 0], ["Co", "1b", 0.5, 0.5, 0], ["Co", "2g", 0, 0.5, 0.6242], ["Ge", "1c", 0.5, 0.5, 0.5], ["P", "1d", 0, 0, 0.5], ["P", "2g", 0, 0.5, 0.871]], "relaxed_in": "r²SCAN", "starting_structure": "a calculated one from the Alexandria database"}, "ground_state": {"method": "r²SCAN", "program": "dft", "energy_above_hull_meV_per_atom": 16, "magnetic_order": "ferromagnetic", "kind_of_order_is_decided_in_this_method": false}, "notes_on_the_results": {"notes": ["In 10²¹ V/m², Vzz comes out as −4.12 (asymmetry 0.95) at Ce. That isn't given as a value, since the f shell may be partly filled, and this calculation can't be relied on for which of its orbitals are filled.", "By Löwdin's projections, Co1's d orbitals hold 7.92 electrons, and dxy + dx²−y² − (dxz + dyz)/2 − dz² is −0.14, with z along the axis of Vzz; Co2's d orbitals hold 7.92 electrons, and dxy + dx²−y² − (dxz + dyz)/2 − dz² is −0.14, with z along the axis of Vzz; Co3's d orbitals hold 8.01 electrons, and dxy + dx²−y² − (dxz + dyz)/2 − dz² is −0.07, with z along the axis of Vzz. These counts move charge from anions to cations, so they compare only between sites with like neighbours, and to about 0.03 electron. A positive imbalance makes Vzz more positive, but uneven p orbitals, which aren't counted, often outweigh it.", "At Ge, P1 and P2, a coarser mesh of k-points may change the gradient by up to a quarter, or by 0.04 × 10²¹ V/m² where it is small.", "Where the asymmetry is near 1, Vzz's sign and axis say little.", "The remaining notes are on the crystal's structure and ground state.", "The magnetic order is undecided, since the lowest states are too close to rank with confidence."]}, "run_times": {"this_property": ["r²SCAN single point with electric field gradients, 2 runs (10 atoms, spin-polarised): 75 s (1,210 k-points) and 2.3 min (2,700 k-points) on 16 vCPUs (AMD EPYC).", "r²SCAN single point (10 atoms, 784 k-points, spin-polarised): 60 s on 16 vCPUs (AMD EPYC).", "Together these used 72 vCPU-minutes."]}}